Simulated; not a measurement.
{"formula": "LiHgPO4", "space_group": "I-4", "property": "refractive index and optical absorption", "method": {"name": "r²SCAN by independent particles, moved to HSE06's gap, without excitons, local fields, phonons or spin–orbit coupling", "program": "dft", "known_error": "In our tests on 54 crystals with direct gaps over 1.2 eV, it missed the refractive index measured below the gap by 3% on average, while Abbe numbers were about a quarter too high, and absorption near the edge was often only half the measured."}, "notes": ["If p, d or f levels of Hg form a band edge, spin–orbit coupling mixes them, which can brighten a weak or forbidden transition, though not one that parity forbids.", "The onsets share the error of HSE06's gap. In our tests on 150 semiconductors to which it gave 1 to 4 eV, HSE06 missed the measured gap by 0.3 eV on average, and was up to about 1 eV too narrow in ionic ones.", "The remaining notes are on the crystal's structure and ground state.", "The gap in r²SCAN is typically 20 to 30% too narrow, by our tests."], "caution": "The crystal's structure or ground state is in some doubt; see the notes after the results.", "values": {"refractive_index_at_long_wavelengths": 1.73, "electronic_permittivity": 2.98, "refractive_index_at_589_nm": 1.76, "refractive_index_at_589_nm_by_polarisation": {"across c": 1.77, "along c": 1.74}, "birefringence_at_long_wavelengths": 0.027, "birefringence_at_589_nm": 0.028, "abbe_number": 33, "onset_of_direct_absorption_at_1_per_μm_eV": 4.5, "onset_above_band_gap_eV": 0.81, "onset_of_direct_absorption_at_10_per_μm_eV": 5.0, "direct_absorption_at_589_nm_per_μm": 0, "efficiency_of_an_ideal_solar_cell_0.5_μm_thick_by_direct_absorption_percent": 0.0}, "structure": {"cell": {"a": 5.029, "c": 7.509}, "sites": [["Li", "2a", 0, 0, 0], ["Hg", "2b", 0, 0, 0.5], ["P", "2c", 0, 0.5, 0.25], ["O", "8g", 0.1525, 0.2965, 0.1344]], "relaxed_in": "r²SCAN", "starting_structure": "a calculated one from the Alexandria database"}, "ground_state": {"method": "r²SCAN", "program": "dft", "energy_above_hull_meV_per_atom": 23, "magnetic_order": "none"}, "notes_on_the_results": {"notes": ["Every transition is moved up by 1.23 eV, which makes the least direct gap 4.46 eV, as in HSE06. The band gap in HSE06 is 3.69 eV, and without phonons nothing is absorbed between the two.", "The transition across r²SCAN's least direct gap, at Γ, is weak: its Kane energy 2|p|²/m is 0.31 eV, as a mean over polarisations (0.47 across c and 0.00 along c). That is summed over the 2 transitions within about 0.03 eV of the lowest. The first transition at that point whose mean Kane energy is 1 eV or more lies 0.32 eV higher.", "Up to 11 eV, the mean ε₂, smoothed by 0.1 eV, has peaks of 3.1 at 5.8 eV, 1.6 at 6.9 eV and 3.3 at 10.6 eV.", "The remaining notes are on the crystal's structure and ground state.", "The crystal lies 23 meV per atom above another structure of this formula, a measured one (COD 4128030) in space group P-42_1m."]}, "run_times": {"this_property": ["HSE06 single point with band energies, 2 runs (7 atoms, 5×5×5 k-mesh): 8 s (bands at 1 k-point) and 10 s (bands at 5 k-points) on 16 vCPUs (AMD EPYC).", "r²SCAN single point with independent-particle optics (7 atoms, 6×6×6 k-mesh, 48 bands, k·p interpolation between the k-points): 26 s on 4 vCPUs (Intel Xeon).", "r²SCAN single point with independent-particle optics (7 atoms, 6×6×6 k-mesh, 1 k-point for the optics, 12 empty bands): 11 s on 4 vCPUs (Intel Xeon).", "Together these used 7.3 vCPU-minutes."]}}